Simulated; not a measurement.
{"formula": "Sr6As2PSe", "space_group": "P2_1/c", "property": "band gap", "method": {"name": "HSE06, without phonons or spin–orbit coupling", "program": "dft", "known_error": "In our tests HSE06 left no gap in two magnets that are measured to have one of about 1 eV or more."}, "notes": ["The calculation keeps the crystal's symmetry, so it could miss a gap that needs orbitals or charges to order, or atoms to pair."], "caution": "The crystal's structure or ground state is in some doubt; see the notes after the results.", "values": {"band_gap_eV": 0.0}, "structure": {"cell": {"a": 7.456, "b": 8.26, "c": 13.197, "beta": 123.9}, "sites": [["Sr", "4e", 0.0901, 0.0669, 0.2452], ["Sr", "4e", 0.253, 0.6932, 0.0779], ["Sr", "4e", 0.3929, 0.1816, 0.0766], ["As", "4e", 0.2927, 0.0952, 0.7493], ["P", "2a", 0, 0, 0], ["Se", "2d", 0.5, 0, 0.5]], "relaxed_in": "r²SCAN+rVV10", "starting_structure": "a calculated one from the Alexandria database"}, "ground_state": {"method": "r²SCAN+rVV10", "program": "dft", "energy_above_hull_meV_per_atom": 106, "band_gap_eV": 0.0, "magnetic_order": "ferromagnetic"}, "notes_on_the_results": {"notes": ["The valence and conduction bands overlap, by at least 0.44 eV.", "Neither spin has a gap at the Fermi level in HSE06.", "The remaining notes are on the crystal's structure and ground state.", "DFT often gives a metal weak moments that the real one lacks, so this one's may not be real."]}, "run_times": {"this_property": ["HSE06 single point with band energies (20 atoms, 18 k-points, bands at 12 k-points, spin-polarised): 57 s on 32 vCPUs (Intel Xeon)."]}}